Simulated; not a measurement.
{"formula": "CaLaCuSn", "space_group": "F-43m", "property": "relaxed structure and formation energy", "method": {"name": "r²SCAN", "program": "dft", "known_error": "On alloys and other crystals with few anions or none in our tests, it missed measured formation enthalpies by 0.05 eV per atom and volumes by 1.5% on average. Its competing phases and elements may have used any of our builds. Put on one zero, their energies agreed within 0.13 meV per atom in nine of ten, but about one magnetic run in fifty ended in another state."}, "notes": ["A learned potential took the relaxation's first steps, and DFT finished it. No distortion of lower symmetry was looked for, except any that an order of spins or orbitals brings, so the crystal may be unstable against one.", "The values with spin–orbit coupling rest on a further run, with no atom moved. All the others leave it out.", "The hull is built from a list of measured and predicted phases of these elements, in the same method. Most of those were relaxed by a learned potential and then loosely by DFT, which in a few left the potential's cell as it was.", "In our tests the cohesive energies of 22 transition metals missed by 0.4 eV per atom on average, and a compound carries its elements' errors in proportion.", "The states at the Fermi level are averaged over about 0.1 eV.", "Our list of phases has no other structure of this formula, so none was compared.", "r²SCAN puts grey tin, the reference for Sn, about 0.1 eV per atom too far below white tin, the metal (against the real difference in Mehl et al., arXiv:2010.07168). So a metal's formation energy can be about 0.1 eV too high for each Sn atom, as our fit to measured intermetallics also finds, with a wide scatter. That changes its energy above the hull only where elemental Sn is a competing phase."], "values": {"formation_energy_eV_per_atom": -0.482, "energy_above_hull_meV_per_atom": 132, "cohesive_energy_eV_per_atom": 3.77, "band_gap_eV": 0.0, "states_at_fermi_level_per_eV_per_atom": 0.3, "unenhanced_sommerfeld_coefficient_mJ_per_K2_per_mol_of_atoms": 0.71, "density_g_per_cm3": 5.56, "volume_Å3_per_atom": 26.96, "magnetic_order": "none", "formation_energy_with_spin_orbit_eV_per_atom": -0.484, "band_gap_with_spin_orbit_eV": 0.0, "states_at_fermi_level_with_spin_orbit_per_eV_per_atom": 0.29, "dimensions_of_bonding": 3, "is_polar": false, "nearest_neighbours_Å": {"Ca–Cu": 3.27, "Ca–Sn": 3.27, "La–Cu": 3.27}, "neighbours": {"Ca": "4 Cu at 3.27 Å, 4 Sn at 3.27 Å and 6 La at 3.78 Å", "La": "4 Cu at 3.27 Å, 4 Sn at 3.27 Å and 6 Ca at 3.78 Å", "Cu": "4 Ca at 3.27 Å and 4 La at 3.27 Å", "Sn": "4 Ca at 3.27 Å and 4 La at 3.27 Å"}, "shortest_distances_of_other_pairs_Å": {"Cu–Sn": 3.78}, "lowest_mixture_of_other_formulas": [{"formula": "Ca2Sn", "space_group": "Pnma", "share_of_atoms": 0.375, "formation_energy_eV_per_atom": -0.766, "structure_is_from": "the Materials Project"}, {"formula": "La4Sn3", "space_group": "I-43d", "share_of_atoms": 0.292, "formation_energy_eV_per_atom": -0.931, "structure_is_by_analogy": true}, {"formula": "LaCu2", "space_group": "P6/mmm", "share_of_atoms": 0.167, "formation_energy_eV_per_atom": -0.195, "structure_is_from": "the Materials Project"}, {"formula": "LaCu5", "space_group": "P6/mmm", "share_of_atoms": 0.167, "formation_energy_eV_per_atom": -0.137, "structure_is_from": "the Materials Project"}], "energy_above_that_mixture_meV_per_atom": 132}, "structure": {"cell": {"a": 7.556}, "sites": [["Ca", "4a", 0, 0, 0], ["La", "4b", 0.5, 0.5, 0.5], ["Cu", "4c", 0.25, 0.25, 0.25], ["Sn", "4d", 0.75, 0.75, 0.75]], "relaxed_in": "r²SCAN", "before_relaxation": {"source": "a calculated one from the Alexandria database", "space_group": "F-43m", "cell": {"a": 7.574}, "sites": [["Ca", "4a", 0, 0, 0], ["La", "4b", 0.5, 0.5, 0.5], ["Cu", "4c", 0.25, 0.25, 0.25], ["Sn", "4d", 0.75, 0.75, 0.75]]}}, "notes_on_the_results": {"notes": ["The formation energy is relative to fcc Ca, double hcp La, fcc Cu and grey Sn.", "No lower state came from starting with parallel spins."]}, "run_times": {"relaxation_and_ground_state": ["The learned potential PET-MAD, first guess at the structure, which DFT may not use (4 atoms): 11 s on 4 vCPUs (AMD EPYC).", "r²SCAN single point, 4 runs (4 atoms): from 4 s (5×5×5 k-mesh, spin-polarised) to 9 s (7×7×7 k-mesh, spin-polarised, light settings) on 4 vCPUs (AMD EPYC), summing to 24 s.", "r²SCAN relaxation, 2 runs (4 atoms): 10 s (7×7×7 k-mesh, 3 steps) and 12 s (2,000 k-points, 4 steps) on 4 vCPUs (AMD EPYC).", "r²SCAN single point with band energies (4 atoms, 432 k-points, bands at 72 k-points): 9 s on 4 vCPUs (Intel Xeon).", "r²SCAN single point with density of states (4 atoms, 11×11×11 k-mesh): 11 s on 4 vCPUs (AMD EPYC).", "r²SCAN+SOC single point with density of states (4 atoms, 11×11×11 k-mesh): 13 s on 16 vCPUs (AMD EPYC).", "Together these used 8.6 vCPU-minutes."]}}